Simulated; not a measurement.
{"film": "amorphous In–Ga–Zn oxide (In:Ga:Zn = 1:3:2)", "defect": "one H in an oxygen vacancy", "series": "Single H atoms in oxygen vacancies in amorphous In–Ga–Zn oxide (In:Ga:Zn = 1:3:2), from site to site", "method": "Plane-wave PAW DFT in our DFT code, at the one k-point (¼, ¼, ¼) and at the film's own fixed lattice. r²SCAN found the structures, with the middle of a smooth cutoff at 330 eV in the searches and then at 540 eV. HSE06, DD-PBE0 and HISS are single points at those structures, at 510 eV. DD-PBE0 has 1/ε∞ = 0.294 of exact exchange, by the film's calculated ε∞, and HISS is a double range-separated hybrid. An even number of electrons was relaxed without spin, and then tested for a lower magnetic state in r²SCAN, but in the hybrids only at saddles with a narrow gap. \"HSE06, relaxed\" is no single point, but has each structure converged again in HSE06. At each charge DFT relaxed starting structures about the site, and for a full shell that stayed there a learned potential proposed more. The lowest form at the site was taken, which needn't be the lowest in the cell. Where hops were searched, it then settled, step by step, into any lower minimum that it reaches with its electrons kept, either over less than 0.2 eV or, if that minimum is no hop away, by a way no higher than its lowest hop. Values are for the settled form unless they say otherwise. Only forms with the H on metal were searched, and a hydroxyl beside trapped electrons may lie lower. Further electrons count as the defect's if a metal within 4.2 Å of the H has a good share of them, so their trap may be a new bond beside it. Some starts at −1 moved metals or an O by 1 to 3 Å to make room for one, and how fast such a form arises is unknown. The learned potential followed up only the first round of those starts, and only where that gave a new or lower form. A formation energy has the Fermi level at the conduction edge, counts O from ½O₂ and H from ½H₂ at rest, and has Kumagai and Oba's correction for a charge's images. A level (q/q′) is the Fermi level at which those charges tie. Levels are counted from the same method's conduction edge in the perfect cell, with its atoms at rest, so a negative one is in the gap and a positive one in the band. That edge is at Γ, from a 2×2×2 mesh. Electrons that spread over more than a quarter of the atoms are the band's, and give no value. Atoms' shares and charges, lengths and harmonic wavenumbers are r²SCAN's. A free energy adds the ideal gas and three modes for each atom that comes or goes, and no other change in the film's vibrations or edges. To see whether the glass itself had relaxed, each full shell's form was undone, with any missing O put back in the best of up to 25 holes. A form one hop away wasn't, and may include such a gain. It's the end of one of the lowest few hops, and others may end lower. In, Ga and Zn count as bonded to O within 2.65, 2.35 and 2.5 Å, and to H within 2.45, 2.2 and 2.25. A bond to O is broken or made if it passes that by 0.15 Å on both sides. Coordinates are in Å from the O, the vacant site, the H or the middle of two H.", "film's_making": "The film is modelled by 8 cubic, periodic and stoichiometric cells of 168 atoms, with no surface and no hydrogen of their own. A learned potential cooled each from a melt, at 10 K/ps from 1,900 to 700 K, at no pressure. r²SCAN relaxed the cells to zero pressure, though a cube keeps a shear stress of about 1 GPa, and aged them: it put a vacancy (neutral, and +2) or a proton at each O, or a hydride beside each metal atom, relaxed, undid that and relaxed again, and kept any form that was over 0.04 eV lower with no O–O or metal–metal bond. A wider search can still find lower ones. A sputtered or ALD film isn't made so, and its structure may differ.", "known_errors": "At 34 sites r²SCAN's search was repeated with twice the effort and another seed. Of their 60 forms, 49 kept their energy within 0.05 eV. Seven came out lower, by up to 0.4 eV (about 30% of r²SCAN's gap), and four higher, by up to 0.75. Forms in five compositions were relaxed again in cells eight times as large, in r²SCAN at the lower cutoff and with no new search. Some bare vacancies then gave their electrons to the band, and fell by 0.4 to 1.5 eV (30% of r²SCAN's gap or more), so the small cell can hold forms that a film wouldn't. They were all three neutral ones whose filled level lay within 0.3 eV of the conduction edge, three of 13 from there to 0.7, and seven of nine at +1 within 0.6, but none of 13 deeper forms. With electrons kept at the defect, 39 levels moved by 0.05 eV (root mean square; 4% of that gap), and 81 formation energies by 0.06, but 20 others, in which more than five atoms move over 0.5 Å, by 0.18 (15%). At the same structures, 16 r²SCAN levels differed in VASP by 0.04 eV, and 40 formation energies by 0.07 (root mean squares; 3 and 5% of the gap). From each method's conduction edge, 29 levels lay on average 0.57 eV higher in r²SCAN than in the RPA with G₀W₀'s edge, and 0.40 higher in HSE06 (19 and 14% of G₀W₀'s gap). DD-PBE0's and HISS's differed from the RPA's by 2 and 5% of it (root mean squares), though their gaps are 17% wider. Those tests were made before starts that rearrange the film were added at −1. With about twice the starts, that form's energy then stayed within 0.05 eV at 11 of 16 sites, fell at two, by up to 0.7 eV (about half of r²SCAN's gap), and rose at three, by up to 0.5. In cells eight times as large, 20 forms with two electrons trapped beside one H were relaxed again too. Five of the nine whose filled level lay over r²SCAN's conduction edge or within 0.3 eV of it gave them to the band, but none of 11 deeper ones. With their electrons kept, their levels moved by 0.05 eV (root mean square; 3% of r²SCAN's gap). ", "lab_check": "We found no measured thermodynamic level or formation energy of this defect in an amorphous film, so those and their trends with composition are unchecked. In crystalline ZnO, r²SCAN makes H on an O site a shallow donor, as is observed. Five of hydrogen's harmonic wavenumbers in crystalline ZnO and In₂O₃ were 5.3% from measured ones in r²SCAN (root mean square, with the stretches' anharmonicity taken out), which just misses our bar of 5%. This defect's two were 8% low and 5% high. HSE06's gap of amorphous InGaZnO₄ is 21% under measured ones, and DD-PBE0's and HISS's are 8 to 9% over.", "cell": {"atoms": "In12 Ga36 Zn24 O96", "side_Å": 12.78, "film's_density_g/cm³": 5.48}, "site": "cell 3, site 119 (InGaZn), an O that was chosen at random, apart from its cell's others", "that_O_in_the_perfect_film": {"its_metals_(and_how_many_O_each_has)": "Ga at 1.84 Å (4 O), Zn at 1.88 Å (3 O), In at 2.22 Å (6 O)", "Bader_charge_e": -1.3, "electron's_potential_energy_over_the_mean_at_O_eV": -0.0, "atoms_within_3.5_Å_xyz": "O 0.00 0.00 0.00; Ga 1.32 -1.06 0.74; Zn -0.36 -0.28 -1.82; In -1.60 1.39 0.68; O -2.72 -0.21 -0.21; O 2.69 -1.06 -0.64; O 1.28 -0.87 2.62; O 1.05 -2.86 0.54; Ga -2.43 -1.95 0.31; O -0.87 1.35 2.69; O -0.35 3.08 0.58; O 1.93 1.68 -1.91; Ga 3.03 0.81 -0.74; Zn -0.66 -0.73 3.07; O 2.88 1.01 1.08; O -1.74 -1.93 1.98; O -1.78 0.49 -2.79; O 0.89 -1.01 -3.07; Zn 0.76 3.11 -1.04"}, "cell's_gap_eV": {"r²SCAN": 1.78, "HSE06": 2.94, "DD-PBE0": 4.08, "HISS": 3.87, "HSE06, relaxed": 3.0}, "calculated_static_permittivity_in_the_correction": 11.3, "charges": [{"charge": "+1", "starting_structures": "28", "hydrogen_is": "H on metal", "hydrogen": [{"nearest_O_Å": 2.648, "its_metals": "Ga at 1.71 Å (4 O), Zn at 1.72 Å (3 O)", "Bader_charge_e": -0.46}], "from_the_chosen_site_Å": 0.37, "film's_change": {"furthest_move": "Zn by 0.54 Å", "move_over_0.5_Å": "1 Zn and 2 O", "bonds_broken": "1 Ga–O", "bonds_made": "1 Zn–O"}, "atoms_within_3.5_Å_xyz": "H 0.00 0.00 0.00; Ga 1.28 -0.78 0.82; Zn -0.32 0.25 -1.67; O -2.64 0.10 -0.19; O 1.29 1.68 -1.72; O 2.54 -0.87 -0.69; O 0.87 -2.57 0.61; O 2.51 1.03 1.06; In -2.09 1.87 0.85; O 1.02 -0.60 2.69; Ga 2.74 1.03 -0.78; Ga -2.63 -1.67 0.35; O 0.67 -0.72 -3.05; O -1.98 -1.66 2.02; Zn -0.91 -0.47 3.13; O -1.81 0.91 -2.67; O -1.17 1.58 2.72; O -0.57 3.27 0.65", "H's_wavenumbers_cm⁻¹": [1514, 981, 672], "formation_energy_eV": {"r²SCAN": 3.53, "HSE06": 3.62, "DD-PBE0": 4.13, "HISS": 4.26, "HSE06, relaxed": 3.65}, "of_which_the_images'_correction_in_r²SCAN_eV": 0.12, "to_add_for_a_free_energy_eV": {"for its O, against 0.2 bar of O₂": {"100 °C": -0.39}, "for its H, against 0.05 bar of H₂": {"100 °C": 0.31}, "note": "Those two gases can't be in equilibrium together. In H₂, water sets a far lower potential for O, which wasn't calculated."}}, {"charge": "0", "starting_structures": "11, of which 6 gave electrons to the conduction band and 1 trapped their charge elsewhere in the film", "hydrogen_is": "H on metal", "hydrogen": [{"nearest_O_Å": 2.495, "its_metals": "Zn at 1.65 Å (3 O), Zn at 1.82 Å (4 O), In at 2.43 Å (5 O)", "Bader_charge_e": -0.46}], "trapped_electrons": {"of_the_highest_filled_level": "Ga with 3 O has 33% (and gains 0.58 e), Zn with 3 O has 7% (and gains 0.18 e)", "closest_of_those_metals": "Ga–Zn at 3.11 Å, against 3.16 in the perfect film"}, "from_the_chosen_site_Å": 1.55, "film's_change": {"furthest_move": "O by 0.51 Å", "move_over_0.5_Å": "1 O", "bonds_made": "1 Zn–O"}, "trapped_electrons'_Kohn–Sham_level_eV": {"r²SCAN": -0.43, "HSE06": -1.07, "DD-PBE0": -2.08, "HISS": -1.69, "HSE06, relaxed": -1.02}, "formation_energy_eV": {"r²SCAN": 4.83, "HSE06": 4.8, "DD-PBE0": 4.89, "HISS": 5.26, "HSE06, relaxed": 4.79}}, {"charge": "−1", "starting_structures": "69, of which 23 gave electrons to the conduction band and 4 went to another place or bonding", "hydrogen_is": "H on metal", "hydrogen": [{"nearest_O_Å": 2.621, "its_metals": "Zn at 1.64 Å (3 O), Zn at 1.71 Å (2 O)", "Bader_charge_e": -0.46}], "trapped_electrons": {"of_the_highest_filled_level": "Ga with 3 O has 22% (and gains 0.84 e), Zn with 2 O has 14% (and gains 0.42 e), Zn with 3 O has 4% (and gains 0.11 e)", "closest_of_those_metals": "Ga–Zn at 2.57 Å, against 3.16 in the perfect film"}, "from_the_chosen_site_Å": 2.1, "film's_change": {"furthest_move": "O by 0.79 Å", "move_over_0.5_Å": "1 O and 1 Zn", "bonds_broken": "1 Zn–O", "bonds_made": "1 Ga–O and 1 Zn–O"}, "atoms_within_3.5_Å_xyz": "H 0.00 0.00 0.00; Zn 0.44 1.53 0.40; Zn -0.39 -1.66 -0.07; O 2.51 0.25 -0.71; O -1.93 -1.23 -1.29; Zn 1.49 -0.72 -2.10; O -0.59 1.61 2.12; O -0.42 2.49 -1.19; In -1.87 -0.01 2.18; O -2.79 0.81 0.20; O 0.74 -2.47 -1.55; Zn -2.21 1.79 -1.43; Ga 3.07 -0.78 0.68; O -0.01 -0.20 -3.30; O 2.02 2.50 0.86; Ga 0.85 -2.67 1.94; O -2.68 -1.75 1.27", "H's_wavenumbers_cm⁻¹": [1759, 621, 543], "trapped_electrons'_Kohn–Sham_level_eV": {"r²SCAN": -0.64, "HSE06": -1.34, "DD-PBE0": -2.36, "HISS": -1.94}, "formation_energy_eV": {"r²SCAN": 4.72, "HSE06": 4.41, "DD-PBE0": 4.04, "HISS": 4.51}, "of_which_the_images'_correction_in_r²SCAN_eV": 0.09, "to_add_for_a_free_energy_eV": {"for its O, against 0.2 bar of O₂": {"100 °C": -0.39}, "for its H, against 0.05 bar of H₂": {"100 °C": 0.29}, "note": "Those two gases can't be in equilibrium together. In H₂, water sets a far lower potential for O, which wasn't calculated."}}], "level_(+1/−1)_from_the_conduction_edge_eV": {"r²SCAN": 0.59, "HSE06": 0.4, "DD-PBE0": -0.05, "HISS": 0.13}, "stable_charge_at_the_conduction_edge,_before_any_hop": {"r²SCAN": "+1", "HSE06": "+1", "DD-PBE0": "−1", "HISS": "+1"}, "those_methods_agree_on_it": false, "formation_energy_of_this_site's_vacancy_with_no_H,_before_any_settling_elsewhere,_by_charge_eV": {"+2": {"r²SCAN": 4.24, "HSE06": 4.5, "DD-PBE0": 5.49, "HISS": 5.56, "HSE06, relaxed": 4.58}, "0": {"r²SCAN": 3.83, "HSE06": 3.66, "DD-PBE0": 3.75, "HISS": 4.11, "HSE06, relaxed": 3.65}}, "energy_of_filling_it_from_H₂,_for_each_H,_with_electrons_at_the_conduction_edge_eV": {"from charge 0 to +1": {"r²SCAN": -0.3, "HSE06": -0.04, "DD-PBE0": 0.38, "HISS": 0.15, "HSE06, relaxed": -0.01}, "from charge +2 to +1": {"r²SCAN": -0.71, "HSE06": -0.88, "DD-PBE0": -1.35, "HISS": -1.3, "HSE06, relaxed": -0.94}}, "notes": ["At charge 0, in r²SCAN, the highest filled level lies over the conduction edge or within 0.6 eV of it, so in a larger cell the band may take its electrons.", "At charge −1, relaxing in HSE06 led to another structure, with a move of 0.6 Å, so that has no value.", "At charge −1, a start in which the vacancy or its H went to another place or bonding lay 0.4 eV lower in the search."], "note_on_the_runs": "A run of rough relaxations has up to four, with the time of all and the steps of the longest.", "run_times": ["rough r²SCAN relaxations of a search, in our DFT code, 15 runs (168 atoms): 55 to 396 s each on 8 vCPUs (AMD EPYC).", "relaxations with a learned potential, and not DFT, 2 runs (168 atoms): 3 to 8 s each on one shared H100.", "rough r²SCAN relaxations of a search, in our DFT code, 26 runs (168 atoms): 114 to 3,368 s each on 4 vCPUs (AMD EPYC, Intel Xeon).", "r²SCAN relaxation and single point, in our DFT code, 5 runs (168 atoms): 208 to 596 s each on 8 vCPUs (AMD EPYC, Intel Xeon).", "single points in HSE06, DD-PBE0, HISS, with the search for lower states, in our DFT code, 2 runs (168 atoms): 39 to 40 s each on one H200.", "HSE06 relaxation and single point, in our DFT code, 2 runs (168 atoms): 19 to 27 s each on one H200.", "r²SCAN force constants by finite differences, in our DFT code, 3 runs (168 atoms): 221 to 440 s each on 8 vCPUs (AMD EPYC, Intel Xeon).", "single points in HSE06, DD-PBE0, HISS, with the search for lower states, in our DFT code, 2 runs (168 atoms): 57 to 133 s each on one H100.", "HSE06 relaxation and single point, in our DFT code, 2 runs (168 atoms): 33 to 62 s each on one H100.", "the molecule O₂ in each method, in our DFT code (2 atoms): 68 s on one H200.", "the molecule H₂ in each method, in our DFT code (2 atoms): 68 s on one H200.", "single points in r²SCAN, HSE06, DD-PBE0, HISS, with the search for lower states, in our DFT code (168 atoms): 130 s on one H200.", "single points in HSE06, with the search for lower states, in our DFT code (168 atoms): 36 s on one H200."]}